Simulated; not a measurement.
{"formula": "GaCl2", "space_group": "Pnna", "property": "effective masses", "method": {"name": "r²SCAN+rVV10 without spin–orbit coupling or phonons, as the bare bands' conductivity masses, averaged over each edge's carriers at 300 K", "program": "The DFT code and BoltzTraP2 26.3.1", "known_error": "In our tests against HSE06 with spin–orbit coupling, r²SCAN's mean masses were 8% off for the electrons of 12 semiconductors and 13% off for the holes of nine, which were mostly too light."}, "notes": ["A carrier's mass is the harmonic mean over directions.", "The distance to the next band is the least at one k-point, among the states within 0.1 eV of the edge.", "Coordinates of k are in the reciprocal axes of the conventional cell.", "The remaining notes are on the crystal's structure and ground state.", "A real form can lie above another if it is made at high pressure or temperature. DFT can also misrank two forms, as r²SCAN puts rutile above anatase, and hcp Co above bcc.", "The gap of a halide in r²SCAN+rVV10 is typically 25 to 35% too narrow, by our tests."], "caution": "The crystal's structure or ground state is in some doubt; see the notes after the results.", "structure": {"cell": {"a": 7.139, "b": 9.377, "c": 9.414}, "sites": [["Ga", "4c", 0.25, 0, 0.1818], ["Ga", "4d", 0.6697, 0.25, 0.25], ["Cl", "8e", 0.0066, 0.046, 0.3155], ["Cl", "8e", 0.1643, 0.6814, 0.4489]], "relaxed_in": "r²SCAN+rVV10", "starting_structure": "a measured one from the Crystallography Open Database"}, "values": {"electron_mass_mₑ": 0.95, "electron_masses_by_direction_mₑ": {"along b": 0.79, "along a": 0.91, "along c": 1.3}, "electron_density_of_states_mass_mₑ": 0.95, "effective_density_of_conduction_states_at_300_K_per_cm3": 2.3e+19, "conduction_bottom_at": "Γ", "distance_to_the_next_conduction_band_eV": 0.25, "hole_mass_mₑ": 2.7, "hole_masses_by_direction_mₑ": {"along c": 1.3, "along a": 3.9, "along b": 12}, "hole_density_of_states_mass_mₑ": 5.1, "effective_density_of_valence_states_at_300_K_per_cm3": 2.9e+20, "valence_top_at": "near k = (0, 0.28, 0)", "distance_to_the_next_valence_band_eV": 0.0}, "ground_state": {"method": "r²SCAN+rVV10", "program": "dft", "energy_above_hull_meV_per_atom": 30, "magnetic_order": "none"}, "notes_on_the_results": {"notes": ["The valence band comes within 0.02 eV of its top at Γ too.", "The remaining notes are on the crystal's structure and ground state.", "Its volume ends 6% smaller than in the measured structure from which it began, which is beyond the usual error.", "The crystal lies 30 meV per atom above another structure of this formula, one built by analogy with a form of GaBrCl, in space group C2/m."]}, "run_times": {"this_property": ["r²SCAN+rVV10 single point with band energies, 6 runs (24 atoms, 16 k-points): from 11 s (bands at 8 k-points) to 57 s (bands at 320 k-points) on 16 vCPUs (AMD EPYC), summing to 3.5 min.", "r²SCAN+rVV10 single point with band energies (24 atoms, 16 k-points, bands at 1 k-point): 15 s on 4 vCPUs (AMD EPYC).", "BoltzTraP2, band interpolation and Boltzmann transport (24 atoms, 6 bands, 400 irreducible k-points): 7 s on 4 vCPUs (Intel Xeon).", "Together these used 58 vCPU-minutes."]}}